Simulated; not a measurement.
{"material": "amorphous SiO₂/largely crystalline HfO₂ with an oxide layer of 50% Ag and 50% Sn", "family": "dipole layers between amorphous silica and largely crystalline hafnia", "design": {"dopant": "Ag", "codopant": "Sn", "share": 50}, "added_cations_1e14_per_cm2": {"Ag": 3.63, "Sn": 3.63}, "method": "Learned potentials made this structure. NEP89 quenched the two films, and PET-MAD relaxed them, and then, with every mass set to 25 u, melted the middle of the stack at 5000 K, held it at 3200 K for 4.5 ps, cooled it to 1400 K in 9 ps and then to 100 K, and relaxed it. r²SCAN at 500 eV (PAW, Γ point, dipole correction) then relaxed it for up to 12 steps, towards 0.12 eV/Å. Atoms tagged 0 stayed where the potentials put them, and those tagged 2 moved as one body. The undoped stacks' and crystalline oxides' values were calculated beforehand in the DFT code, with the same PAW files. A threshold shift is the vacuum step of a blank, which is the same stack with a layer of HfO₂, less this stack's.", "check_against_measurements": "This method missed its check: for six elements, differences between mean shifts were 0.32 V off, where 0.25 was allowed and predicting no change gives 0.44. That supports a large change's direction, and not its size. The other quantities are unchecked. No measured shift was compared for Ag. No measured shift was compared for Sn.", "limits": "There is no silicon channel, gate metal or fixed charge, and the layer was put at the interface by hand. The potentials have no explicit long-range electrostatics. PET-MAD's energies favour large dipoles more than r²SCAN's do, so it probably exaggerates differences between layers. The slab's free faces can set its gap. The melt's height is fixed by an assumed volume for each oxide, which the added thickness mostly repeats.", "note": "This is one small glass. Its step scatters from glass to glass by 0.6 to 1.2 V, depending on the layer, so only the mean of many is a prediction. A state's shares are as the DFT code divides it among the atoms, and another division would give other shares.", "zero_of_the_shifts": "The blank only adds HfO₂ to HfO₂, which should shift nothing, yet its vacuum step lies 0.26 ± 0.05 V from that of the stack with no layer, for an unknown cause. So the zero of these shifts is unsure by about that much, and those from the blank were mostly more negative than the measured ones.", "threshold_shift_of_all_cells_V": {"mean": -0.548, "standard_error": 0.089, "cells": 108, "mean_from_the_stack_with_no_layer": -0.274}, "r2SCAN": {"vacuum_step_hafnia_less_silica_eV": -0.973, "slab_gap_eV": 2.292, "highest_filled_state_shares": {"O": 0.37, "Si": 0.0, "Hf": 0.02, "Ag": 0.6, "Sn": 0.01}, "lowest_empty_state_shares": {"O": 0.49, "Si": 0.03, "Hf": 0.04, "Ag": 0.25, "Sn": 0.18}, "threshold_shift_V": -0.571, "largest_force_left_eV_per_angstrom": 0.343, "dopants": {"Ag": {"effective_coordination_number": 3.67, "oxygen_bond_angstrom": 2.369, "share_of_its_oxygens_on_Si": 0.53, "share_of_its_oxygens_on_Hf": 0.33}, "Sn": {"effective_coordination_number": 5.03, "oxygen_bond_angstrom": 2.024, "share_of_its_oxygens_on_Si": 0.39, "share_of_its_oxygens_on_Hf": 0.44}}, "Si_O_Si_bridges": 43, "oxygens_on_one_Si": 10, "O_O_bonds": 0}, "structure_from_the_learned_potentials": {"cell_angstrom": [10.5, 10.5, 29.0], "elements": "O Si Si Si O O O Si O O O O O O O Si O O Si Si O O Si O O Si O O Si O Si O Si O Si O O O Si O O O O O Si Si O O O Si O O O O Si O O Si O O O O O Si O Si O Si Si Si O O O O O Hf O Hf O O Hf Hf Hf Hf Hf O O O Hf O O O O Hf O Hf O O O O O O O O O O O O O Hf O Hf Hf O Hf Hf O O O O Hf Hf O O O Hf O O Hf O Hf Hf Hf O O O Hf O O O O Hf O O Ag Sn O O Sn O Ag O O O Sn Ag O Sn O O Ag O", "tags": "111010100110101011000100100011101000011111101111011010101000010100111010111121111111212121222221221212221222122122211111211122211122221122122121111111111111111111", "positions_angstrom": [[3.818, 5.799, 15.02], [7.684, 9.363, 10.253], [2.533, 6.765, 14.88], [6.634, 8.382, 7.501], [0.189, 2.553, 12.28], [3.826, 2.789, 8.816], [7.812, 0.404, 10.788], [9.465, 2.589, 8.269], [0.504, 2.255, 7.805], [5.686, 5.115, 17.535], [0.587, 7.34, 11.048], [0.215, 10.23, 7.763], [3.257, 9.601, 11.433], [9.564, 5.928, 6.082], [3.172, 1.796, 11.225], [0.152, 10.073, 6.127], [0.038, 4.995, 11.839], [6.47, 2.72, 10.646], [8.408, 1.641, 5.832], [4.251, 2.934, 7.277], [5.741, 6.997, 7.503], [3.125, 2.45, 18.114], [5.97, 5.375, 7.424], [7.142, 5.053, 6.36], [6.432, 5.422, 11.257], [5.689, 0.572, 6.094], [8.088, 7.968, 6.958], [10.138, 7.206, 8.392], [0.219, 3.555, 11.044], [2.799, 8.38, 14.924], [5.945, 4.226, 10.322], [8.391, 1.663, 7.467], [3.188, 3.101, 10.263], [6.766, 9.087, 8.943], [2.854, 0.858, 6.14], [1.548, 0.157, 5.468], [4.211, 0.313, 5.424], [1.327, 0.576, 9.971], [9.854, 7.474, 9.979], [10.383, 9.319, 14.881], [4.32, 4.209, 10.736], [7.031, 8.245, 11.246], [1.694, 3.715, 10.286], [4.683, 4.481, 6.977], [7.394, 6.682, 11.538], [6.552, 7.948, 13.922], [6.01, 7.347, 15.325], [9.672, 2.887, 9.921], [3.076, 2.492, 6.215], [4.562, 9.883, 12.391], [8.701, 6.458, 10.591], [6.43, 4.784, 8.86], [9.234, 8.967, 10.03], [9.149, 4.119, 7.873], [9.272, 8.166, 14.63], [2.651, 0.53, 7.75], [1.489, 6.724, 16.145], [9.586, 7.378, 6.859], [9.504, 0.503, 5.434], [8.792, 3.213, 5.434], [6.974, 1.133, 5.244], [1.455, 0.304, 12.7], [6.045, 9.573, 6.589], [2.255, 0.398, 11.31], [5.433, 1.809, 7.131], [8.686, 4.574, 6.379], [6.714, 1.608, 13.086], [6.636, 1.309, 11.488], [0.449, 6.463, 12.454], [1.196, 0.878, 8.384], [7.87, 8.916, 14.108], [10.424, 8.464, 5.961], [8.383, 2.742, 20.143], [8.963, 7.507, 16.05], [1.315, 5.105, 19.828], [1.295, 8.99, 16.212], [10.173, 1.277, 21.941], [3.078, 3.908, 19.605], [4.965, 8.004, 20.097], [8.117, 5.172, 19.275], [5.044, 1.495, 18.098], [10.025, 4.166, 19.571], [10.185, 9.271, 19.596], [6.848, 9.083, 19.566], [6.673, 5.056, 23.33], [10.139, 5.633, 18.014], [4.924, 9.008, 23.694], [4.9, 2.639, 20.017], [4.924, 7.64, 22.224], [3.106, 5.382, 18.155], [3.169, 3.805, 21.744], [6.673, 6.524, 21.935], [10.176, 3.805, 21.747], [10.172, 5.054, 23.333], [3.171, 1.276, 21.939], [8.385, 1.337, 18.624], [4.92, 3.759, 23.694], [1.426, 9.004, 23.696], [6.686, 7.527, 18.163], [10.172, 6.524, 21.939], [5.087, 1.284, 16.115], [1.425, 3.758, 23.706], [1.422, 0.947, 23.756], [8.423, 0.951, 23.755], [4.179, 0.326, 13.645], [8.419, 6.202, 23.753], [6.68, 3.803, 21.747], [4.924, 0.949, 23.748], [4.902, 5.222, 19.997], [4.924, 2.39, 22.223], [6.68, 9.053, 21.741], [1.255, 1.419, 18.286], [1.422, 7.639, 22.221], [1.422, 6.201, 23.754], [8.424, 7.641, 22.222], [1.427, 6.555, 18.331], [5.735, 3.834, 14.302], [8.551, 7.965, 19.964], [1.409, 2.615, 20.066], [1.393, 7.829, 20.106], [10.173, 10.301, 23.327], [3.094, 9.208, 19.674], [1.483, 10.447, 19.693], [7.792, 5.065, 16.042], [3.175, 6.525, 21.939], [6.675, 10.305, 23.326], [10.175, 9.054, 21.74], [4.507, 10.457, 19.215], [6.528, 4.0, 19.62], [8.443, 10.457, 20.067], [1.422, 2.392, 22.23], [8.425, 2.394, 22.228], [3.172, 10.301, 23.326], [8.428, 3.759, 23.705], [2.078, 0.132, 16.937], [6.758, 2.636, 18.133], [3.172, 5.054, 23.331], [6.677, 1.276, 21.936], [3.036, 2.834, 14.103], [4.925, 6.201, 23.756], [8.426, 9.008, 23.697], [4.761, 6.588, 18.54], [3.172, 9.053, 21.739], [3.197, 7.949, 18.088], [8.668, 1.191, 14.134], [4.922, 2.041, 14.302], [5.308, 8.613, 13.097], [5.443, 0.229, 11.316], [8.286, 6.343, 17.522], [1.804, 6.363, 13.397], [3.795, 4.848, 12.875], [10.088, 2.746, 18.152], [0.365, 8.319, 17.897], [9.837, 7.154, 13.433], [5.82, 5.324, 15.557], [4.593, 9.519, 15.857], [6.808, 0.07, 18.151], [1.322, 1.938, 13.782], [7.192, 6.647, 13.158], [0.02, 1.905, 15.219], [9.212, 3.547, 15.632], [9.995, 0.233, 18.078]]}, "structure_after_r2SCAN": {"cell_angstrom": [10.5, 10.5, 29.0], "elements": "O Si Si Si O O O Si O O O O O O O Si O O Si Si O O Si O O Si O O Si O Si O Si O Si O O O Si O O O O O Si Si O O O Si O O O O Si O O Si O O O O O Si O Si O Si Si Si O O O O O Hf O Hf O O Hf Hf Hf Hf Hf O O O Hf O O O O Hf O Hf O O O O O O O O O O O O O Hf O Hf Hf O Hf Hf O O O O Hf Hf O O O Hf O O Hf O Hf Hf Hf O O O Hf O O O O Hf O O Ag Sn O O Sn O Ag O O O Sn Ag O Sn O O Ag O", "tags": "111010100110101011000100100011101000011111101111011010101000010100111010111121111111212121222221221212221222122122211111211122211122221122122121111111111111111111", "positions_angstrom": [[3.741, 5.997, 14.828], [7.701, 9.401, 10.222], [2.454, 6.924, 14.561], [6.634, 8.382, 7.501], [0.285, 2.6, 12.379], [3.826, 2.789, 8.816], [7.848, 0.446, 10.727], [9.465, 2.589, 8.269], [0.504, 2.255, 7.805], [5.453, 5.356, 17.199], [0.565, 7.332, 10.948], [0.215, 10.23, 7.763], [3.177, 9.704, 11.245], [9.564, 5.928, 6.082], [3.142, 1.859, 11.189], [0.152, 10.073, 6.127], [-0.125, 4.999, 11.77], [6.467, 2.758, 10.558], [8.408, 1.641, 5.832], [4.251, 2.934, 7.277], [5.741, 6.997, 7.503], [2.875, 2.768, 17.537], [5.97, 5.375, 7.424], [7.142, 5.053, 6.36], [6.405, 5.441, 11.236], [5.689, 0.572, 6.094], [8.088, 7.968, 6.958], [10.138, 7.206, 8.392], [0.189, 3.526, 11.078], [2.724, 8.531, 14.438], [5.916, 4.254, 10.299], [8.391, 1.663, 7.467], [3.145, 3.155, 10.232], [6.766, 9.087, 8.943], [2.854, 0.858, 6.14], [1.548, 0.157, 5.468], [4.211, 0.313, 5.424], [1.239, 0.662, 9.977], [9.815, 7.498, 9.937], [10.246, 9.568, 14.421], [4.295, 4.253, 10.676], [7.062, 8.279, 11.212], [1.649, 3.76, 10.28], [4.683, 4.481, 6.977], [7.361, 6.704, 11.483], [6.438, 8.129, 13.658], [5.83, 7.636, 15.068], [9.661, 2.845, 9.936], [3.076, 2.492, 6.215], [4.504, 9.977, 12.151], [8.648, 6.487, 10.518], [6.43, 4.784, 8.86], [9.245, 9.004, 9.991], [9.149, 4.119, 7.873], [9.123, 8.405, 14.31], [2.651, 0.53, 7.75], [1.307, 6.996, 15.716], [9.586, 7.378, 6.859], [9.504, 0.503, 5.434], [8.792, 3.213, 5.434], [6.974, 1.133, 5.244], [1.472, 0.364, 12.721], [6.045, 9.573, 6.589], [2.188, 0.5, 11.293], [5.433, 1.809, 7.131], [8.686, 4.574, 6.379], [6.71, 1.675, 12.95], [6.64, 1.343, 11.36], [0.33, 6.468, 12.328], [1.196, 0.878, 8.384], [7.738, 9.124, 13.726], [10.424, 8.464, 5.961], [8.106, 3.085, 19.6], [8.742, 7.945, 15.772], [1.09, 5.499, 19.372], [1.265, 9.286, 15.64], [9.883, 1.63, 21.368], [2.786, 4.252, 19.052], [4.629, 8.313, 19.569], [7.877, 5.564, 18.922], [4.794, 1.831, 17.665], [9.798, 4.522, 19.076], [9.997, 9.706, 18.94], [6.501, 9.527, 18.953], [6.383, 5.409, 22.756], [9.91, 6.019, 17.592], [4.635, 9.361, 23.121], [4.615, 3.008, 19.475], [4.635, 7.993, 21.65], [2.823, 5.742, 17.637], [2.879, 4.158, 21.171], [6.383, 6.877, 21.362], [9.887, 4.158, 21.174], [9.883, 5.407, 22.759], [2.881, 1.629, 21.365], [8.127, 1.717, 18.083], [4.63, 4.112, 23.121], [1.136, 9.358, 23.122], [6.299, 7.913, 17.681], [9.882, 6.877, 21.366], [4.896, 1.44, 15.757], [1.135, 4.111, 23.133], [1.132, 1.3, 23.183], [8.133, 1.304, 23.182], [4.208, 0.45, 13.396], [8.13, 6.556, 23.18], [6.39, 4.156, 21.173], [4.634, 1.302, 23.175], [4.594, 5.583, 19.522], [4.634, 2.743, 21.65], [6.391, 9.406, 21.167], [0.921, 1.927, 17.374], [1.132, 7.992, 21.648], [1.132, 6.554, 23.18], [8.134, 7.994, 21.648], [1.171, 6.929, 17.844], [5.74, 4.023, 14.037], [8.409, 8.322, 18.982], [1.072, 2.997, 19.415], [1.153, 8.281, 19.547], [9.883, 10.654, 22.754], [2.878, 9.595, 19.122], [1.402, 10.861, 18.725], [7.668, 5.506, 15.855], [2.885, 6.878, 21.366], [6.386, 10.658, 22.752], [9.885, 9.407, 21.166], [4.492, 10.734, 18.839], [6.25, 4.402, 19.04], [8.196, 10.776, 19.488], [1.132, 2.745, 21.657], [8.135, 2.747, 21.655], [2.882, 10.654, 22.752], [8.138, 4.112, 23.132], [1.798, 0.698, 15.789], [6.484, 2.96, 17.61], [2.882, 5.406, 22.757], [6.387, 1.628, 21.363], [3.058, 2.997, 13.88], [4.635, 6.554, 23.183], [8.137, 9.361, 23.124], [4.469, 6.915, 18.038], [2.882, 9.406, 21.166], [2.971, 8.4, 17.485], [8.74, 1.571, 14.028], [4.912, 2.225, 13.985], [5.174, 8.65, 12.779], [5.445, 0.286, 11.098], [8.092, 6.905, 17.318], [1.72, 6.358, 13.172], [3.686, 4.998, 12.705], [9.735, 3.158, 17.616], [0.25, 8.744, 17.294], [9.727, 7.247, 13.259], [5.776, 5.572, 15.228], [4.613, 9.649, 15.557], [6.606, 0.414, 17.54], [1.429, 1.91, 13.952], [7.097, 6.722, 13.102], [0.128, 2.504, 15.314], [9.196, 4.12, 15.343], [9.743, 0.639, 17.455]]}, "run_times": ["melt and quench of 2 cells with the learned potential PET-MAD, 64 runs (162 atoms): 2,588 to 4,811 s each on 4 vCPUs (AMD EPYC, Intel Xeon).", "r²SCAN relaxation, 127 runs (162 atoms): 123 to 1,212 s each on 16 vCPUs (AMD EPYC, Intel Xeon).", "HSE06 single point, 3 runs (162 atoms): 427 to 565 s each on 16 vCPUs (AMD EPYC)."]}